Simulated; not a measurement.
{"formula": "RuAs2", "space_group": "Pnnm", "property": "spin–orbit splittings at the band edges", "method": {"name": "r²SCAN with spin–orbit coupling", "program": "dft", "known_error": "In our tests on 11 semiconductors with no atom heavier than tellurium, r²SCAN's split-off energies were typically 5% under the measured ones (in Carrier and Wei, arXiv:cond-mat/0403409), while its gaps are usually too narrow, and its spin splittings have had only one test against measurement (Sakano et al., arXiv:1205.3005)."}, "notes": ["The bands, and so the gap, were made self-consistent with spin–orbit coupling, with no atom moved.", "The crystal has an inversion, which with time reversal keeps every level twofold, so no band's spins are split.", "Coordinates of k are in the reciprocal axes of the conventional cell."], "values": {"r²SCAN_gap_without_the_coupling_eV": 0.57, "r²SCAN_gap_with_the_coupling_eV": 0.58, "valence_top_at": "near k = (0.5, 0.5, 0.16)", "conduction_bottom_at": "near k = (0, 0, 0.24)", "valence_spin_splitting_meV": 0, "valence_spin_splitting_coefficient_α_eV_Å": 0, "conduction_spin_splitting_meV": 0, "conduction_spin_splitting_coefficient_α_eV_Å": 0}, "measured": ["The measured band gap is 0.69 eV, an indirect gap, at an unstated temperature, from temperature-dependent resistivity, on a polycrystal, taken here to be of the form with space group Pnnm (Fischer et al., Physical Chemistry Chemical Physics, 2018).", "A measured gap includes the effects of vibrations and of spin–orbit coupling, which usually narrow it, and an optical one is lower again by the exciton's binding. Where the gap is indirect, a value that isn't said to be direct or indirect may be the lowest direct gap.", "Measured: band gap 0.69 eV (powder, temperature-dependent resistivity).", "Measured: band gap 0.8 eV (powder, 300 K, optical reflectance).", "Measured: optical gap 0.8 eV (powder, 295 K, approximate, diffuse reflectance)."], "structure": {"cell": {"a": 5.435, "b": 6.202, "c": 3.001}, "sites": [["Ru", "2a", 0, 0, 0], ["As", "4g", 0.1708, 0.3667, 0]], "relaxed_in": "r²SCAN", "starting_structure": "a measured one from the Crystallography Open Database"}, "ground_state": {"method": "r²SCAN", "program": "dft", "energy_above_hull_meV_per_atom": 0, "magnetic_order": "none"}, "notes_on_the_results": {"notes": ["Without the coupling, neither edge is a threefold level that lies clear of the other bands, so no split-off energy is given.", "The remaining notes are on the crystal's structure and ground state.", "At its size, the gap in r²SCAN is typically 20 to 40% too narrow, by our tests, and can be under half the real one."]}, "run_times": {"this_property": ["r²SCAN+SOC single point with band energies (6 atoms, 160 k-points, with a search for the band edges): 41 s on 16 vCPUs (AMD EPYC)."]}}